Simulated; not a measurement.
{"fragment": "TiF3", "formula": "TiF3", "face": "C54-TiSi₂(131)", "about": "Part of a network of reactions for the thermal atomic layer deposition of TiSi2 on itself. The slab was cut from the crystal at rev-vdW-DF2's lattice (a = 4.805, b = 8.267, c = 8.541 Å), and is 7.5 Å thick, with its lowest 50% of atoms held and Si and Ti outermost. In rev-vdW-DF2 its surface energy is 10% above that of the lowest face that was tried, (111), at chemical potentials midway between those of the film's equilibria with its two neighbouring solids. In rev-vdW-DF2's tests of this slab with Cl, CO and an adatom, a finer k-mesh than the energies' moved an energy of adsorption by up to 0.01 eV (0.8%), a wider cell (where the site was the same) by 0.008 eV (0.5%), and more held layers by 0.01 eV (0.7%), where the percentages are of those energies' mean size. By rev-vdW-DF2's static energies this ending would take up more Si even at the film's Si-poor limit, so a lone fragment here binds to a face that would probably be partly covered. The film is taken to be this form of the crystal, though it may grow in another, or be amorphous.", "method": "Plane-wave PAW DFT. rev-vdW-DF2 made the structures and vibrations, from starts that learned potentials proposed, and r²SCAN+rVV10, optB88-vdW and RPBE are single points on those structures. optB88-vdW is close kin to rev-vdW-DF2, so their agreement shows little, and RPBE has no dispersion, so it binds large fragments too weakly. A star marks what is adsorbed. Each fragment is alone in its cell on a clean face, where a film that grows is crowded and rough. Energies are electronic, with no zero-point energy unless they say so. The slab is Ti24Si48, with its lowest 36 atoms held, in a cell of 1.11 nm² by 25 Å, with a dipole correction. Its k-mesh is 2×2 shifted for structures and 3×3 shifted for energies, which are extrapolated from a Gaussian smearing of 0.2 eV. Each energy had a search for lower electronic states. rev-vdW-DF2's also tested for a magnet, and the other methods have spin only where it found one. Free molecules and solids were relaxed in rev-vdW-DF2 too, in cells and meshes of their own, and each method has one cutoff for them and the slab. Atoms count as bonded within 1.22 times the sum of their covalent radii plus 0.1 Å, and hollows of different stacking aren't told apart. Wavenumbers are with the slab held still, so by the reduced mass the stretch of a bond to one of its atoms is too low, by up to about half where that atom is much the lighter.", "search": "The learned potential PET-MAD relaxed 112 starts, which were made by docking it at random sites. It then tried 64 changes to the lowest. Another learned potential relaxed 144 more starts. DFT relaxed 4 of the proposed structures.", "known_errors": ["Against 9 binding energies of H, O and small molecules on Ru, Rh and Ir, derived from measurements, the mean absolute error was 0.33 eV (29% of the mean size) in rev-vdW-DF2, 0.49 (43%) in r²SCAN+rVV10, 0.33 (29%) in optB88-vdW and 0.29 (25%) in RPBE. In rev-vdW-DF2, all of them were too strong. RPBE's error is mostly that of NH₃ and two alkanes, which it binds too weakly or not at all. In rev-vdW-DF2, 7 differences between them of over 0.2 eV (0.61 on average) were 25% off, and 100% had the right sign. So rev-vdW-DF2 missed our pass mark (0.2 eV and 25%, with differences under 50% off and 85% right in sign). Trends between faces are barely tested. No measured case had a halogen, a precursor or a large ligand, or was on Mo or a compound.", "In all 26 whole reactions that were checked against tabulated enthalpies (of metal halides, carbonyls and RuO₄), all four methods put the way from the gaseous precursor to the film too far uphill, by a mean 1.6 to 1.9 eV a molecule (47% to 57% of the mean size). Their spread doesn't show this error, and how it's shared among the steps is unknown.", "A random 75 early fragments were searched again, about three times as hard and from another seed. In rev-vdW-DF2 that found a state over 0.1 eV lower (3% of a mean formation energy) in 6 of them, by at most 0.8 eV. The larger ones among them had had about 50 to 65 starts on PET-MAD, where later ones have 112."], "adsorption_energy_eV": {"reaction": "TiF3(g) → TiF3*", "unpaired_electrons_in_the_gas": 1, "rev-vdW-DF2": -3.93, "r²SCAN+rVV10": -4.17, "optB88-vdW": -3.97, "RPBE": -3.05, "range": "1.12 eV, 30% of their mean size (0.24 eV without RPBE)", "signs": "agree"}, "formation_energy_eV": {"reaction": "Ti(solid) + 3 HF(g) → TiF3* + 1.5 H2(g)", "rev-vdW-DF2": -7.13, "r²SCAN+rVV10": -7.64, "optB88-vdW": -7.43, "RPBE": -6.42, "range": "1.22 eV, 17% of their mean size (0.51 eV without RPBE)", "signs": "agree"}, "desorption": {"about": "Whole, by detailed balance with an ideal gas, assuming that every collision sticks with no barrier, on 15 sites a nm². It may react sooner. The adsorbate's atoms vibrate harmonically on a rigid slab, with imaginary modes and those under 50 cm⁻¹ raised to that, which understates the entropy of what is loosely bound.", "°C": [200, 300, 400], "rev-vdW-DF2_zero_point_change_on_adsorbing_eV": 0.04, "free_energy_of_adsorption_at_10_Pa_eV": {"rev-vdW-DF2": [-2.55, -2.27, -2.0], "r²SCAN+rVV10": [-2.78, -2.51, -2.24], "optB88-vdW": [-2.58, -2.31, -2.04], "RPBE": [-1.66, -1.39, -1.11]}, "log10_rate_constant_per_s": {"rev-vdW-DF2": [-23.2, -16.1, -11.1], "r²SCAN+rVV10": [-25.8, -18.2, -12.9], "optB88-vdW": [-23.6, -16.4, -11.4], "RPBE": [-13.8, -8.3, -4.5], "range": [12.0, 9.9, 8.4], "range_without_RPBE": [2.6, 2.1, 1.8]}}, "in_rev-vdW-DF2": {"bonded": "Ti to 3 Si and 2 Ti; F to 1 Ti (×2)", "bonds_to_the_slab_Å": {"Ti1–Si(s)": [2.6, 2.79, 2.79], "Ti1–Ti(s)": [3.02, 3.03], "F3–Ti(s)": [2.0], "F4–Ti(s)": [2.02]}, "own_bonds_Å": {"Ti1–F2": 1.79, "Ti1–F3": 1.96, "Ti1–F4": 1.95}, "bader_charge_e": -0.28, "bader_charges_e": {"Ti1": 1.79, "F2": -0.62, "F3": -0.72, "F4": -0.72}, "work_function_eV": {"clean": 4.38, "with_it": 4.86}, "d_band_centre_of_the_bonded_atoms_when_clean_eV": 0.95, "largest_move_of_a_slab_atom_Å": 0.17, "wavenumbers_cm-1": "71 97 115 127 152 185 215 333 350 442 474 675", "poses_and_their_eV_above_it_on_the_structures_mesh": [["Ti to 3 Si and 2 Ti; F to 1 Ti (×2)", 0.0], ["Ti to 2 Si and 3 Ti; F to 1 Ti (×2)", 0.31]], "structure_Å": "Ti1 0.00 0.00 1.65; F2 -0.92 0.90 2.89; F3 -0.69 -1.81 1.94; F4 1.89 0.38 1.97; Si(s) 0.97 -1.12 -0.71; Si(s) -1.76 0.09 -0.51; Si(s) -0.13 1.95 -0.06; Ti(s) 2.44 0.82 0.08; Ti(s) -1.13 -2.31 0.06"}, "run_times": ["a search for a fragment's poses with the learned potential PET-MAD (76 atoms): 421 s on 16 vCPUs (AMD EPYC).", "relaxations with a learned potential, and not DFT (76 atoms): 25 s on one shared H100.", "rev-vdW-DF2 relaxation of a slab, 5 runs (72 to 76 atoms): 31 to 147 s each on 16 vCPUs (AMD EPYC, Intel Xeon).", "rev-vdW-DF2 single point on a slab, with a search for lower electronic states, 3 runs (72 to 76 atoms): 14 to 621 s each on 16 vCPUs (AMD EPYC, Intel Xeon).", "r²SCAN+rVV10 single point on a slab, with a search for lower electronic states, 2 runs (72 to 76 atoms): 104 to 122 s each on 16 vCPUs (AMD EPYC).", "optB88-vdW single point on a slab, with a search for lower electronic states, 2 runs (72 to 76 atoms): 31 to 68 s each on 16 vCPUs (AMD EPYC, Intel Xeon).", "RPBE single point on a slab, with a search for lower electronic states, 2 runs (72 to 76 atoms): 34 to 40 s each on 16 vCPUs (Intel Xeon).", "rev-vdW-DF2 force constants of an adsorbate by finite differences in the DFT code (76 atoms): 466 s on 16 vCPUs (AMD EPYC)."]}